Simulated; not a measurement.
{"formula": "Tl2GeSe3", "space_group": "P-1", "property": "point defect", "of": {"defect": "interstitial Ge"}, "method": {"name": "HSE06 supercell at one k-point, with the atoms held where r²SCAN+rVV10 left them after a search in PBEsol, and corrected for its size", "program": "VASP 6.6.1, with our DFT code for the band gap and the permittivities, and pydefect 0.10.1 for the correction"}, "notes": ["Charges from +4 to 0 were calculated, in a supercell of 48 atoms whose images lie 11.2 Å apart. There, at one mean-value k-point, away from Γ, VASP relaxed 21 defect structures with PBEsol, and then, with r²SCAN+rVV10, the best at each charge that the defect held. A relaxation stops, often at its first step in the second functional, once it is predicted to gain under 4 meV more in the first or 8 meV in the second, and that gain is counted. One that runs out of steps may have up to 50 meV left. The size correction (after Kumagai and Oba) uses a static permittivity of 15 to 28 by axis.", "Only its likeliest places were calculated, so a lower one may have been missed. Only the nearest neighbours are listed, so longer bonds may be left out.", "The remaining notes are on the crystal's structure and ground state.", "The gap in r²SCAN+rVV10 is typically 20 to 30% too narrow, by our tests."], "caution": "Some of these results are doubtful; see the notes after them.", "structure": {"cell": {"a": 6.893, "b": 6.885, "c": 8.728, "alpha": 91.09, "beta": 110.97, "gamma": 113.61}, "sites": [["Tl", "2i", 0.1126, 0.4422, 0.3322], ["Tl", "2i", 0.2503, 0.1778, 0.8938], ["Ge", "2i", 0.4318, 0.0483, 0.3126], ["Se", "2i", 0.2245, 0.9656, 0.4932], ["Se", "2i", 0.2357, 0.7755, 0.0794], ["Se", "2i", 0.4842, 0.6025, 0.7353]], "relaxed_in": "r²SCAN+rVV10", "starting_structure": "a calculated one from the Materials Project"}, "values": {"host_band_gap_eV": 1.6, "stable_charges": [2, 0], "further_charges_may_be_stable": true, "transition_levels": [{"charges": "+2/0", "above_valence_band_eV": 1.28, "below_conduction_band_eV": 0.31}]}, "ground_state": {"method": "r²SCAN+rVV10", "program": "our DFT code", "energy_above_hull_meV_per_atom": 0, "magnetic_order": "none"}, "notes_on_the_results": {"notes": ["VASP then ran HSE06 on four of the defect's structures and on the perfect cell, with the atoms held. Those are the states that were stable in r²SCAN or might become so, and the hybrid hasn't tested any other charge. The valence-band top is the perfect cell's highest level, moved by r²SCAN's step from its k-point to the true top, and the gap of 1.6 eV is HSE06's by our DFT code. These values leave out spin–orbit coupling, which narrows the ground state's gap by 0.04 eV.", "As the Fermi level rises through the gap, the defect's charge goes from +2 to 0. (+2/0) lies 1.28 eV above the valence-band top and 0.31 eV below the conduction-band bottom. It takes more than one electron at once, but there the charge +1 lies 0.02 eV higher, so near that a negative U isn't shown. No negative state was found to be stable in the gap.", "Counting from the valence-band top, the study from r²SCAN+rVV10's energies, in the same gap, has (+2/0) at 1.16 eV. Not all of that study's levels are settled.", "At a charge of +2, it has 3 Se at 2.53 to 2.64 Å and 1 Tl at 2.93 Å, and one Tl atom has moved 0.8 Å away from it. At a charge of 0, it has 3 Se at 2.66 to 3.01 Å, 2 Tl at 2.91 Å and 2 Ge at 3.11 to 3.19 Å, and one Tl atom has moved 0.9 Å away from it.", "At a charge of +4, +2 and 0 at least one starting structure didn't settle, or rearranged the whole cell, and is left out. No run was made at a negative charge, since the search stops where PBEsol shows no level of the defect's own for more electrons, so such a state isn't ruled out."], "on_the_method": {"known_error": "This sort of defect wasn't checked systematically, but donors' levels deeper than 0.1 eV were 0.3 eV from measured ones on average, and anion vacancies' 0.5 eV."}}, "run_times": {"this_property": ["Our DFT code, r²SCAN single point (12 atoms, 36 k-points): 15 s on 4 vCPUs (AMD EPYC).", "Our DFT code, r²SCAN single point (12 atoms, 120 k-points): 12 s on 16 vCPUs (AMD EPYC).", "Our DFT code, r²SCAN single point with band energies, 3 runs (12 atoms, 36 k-points): from 11 s (bands at 75 k-points) to 15 s (bands at 106 k-points) on 16 vCPUs (AMD EPYC), summing to 39 s.", "Our DFT code, HSE06 single point with band energies (12 atoms, 48 k-points, bands at 5 k-points): 2.6 min on 32 vCPUs (Intel Xeon).", "Our DFT code, r²SCAN single point with band energies (12 atoms, 60 k-points, bands at 4 k-points): 34 s on 4 vCPUs (Intel Xeon).", "Our DFT code, r²SCAN DFPT Γ-point phonons, permittivity and Born charges with their ground state (12 atoms, 80 k-points, 180-point k-mesh for the density and further k-points of its own for the field's response): 2.4 min on 16 vCPUs (AMD EPYC).", "Our DFT code, r²SCAN DFPT Γ-point phonons with their ground state (12 atoms, 280 k-points): 3.2 min on 16 vCPUs (AMD EPYC).", "pydefect, finite-size charge corrections, 21 runs: 2 to 3 s each on 4 vCPUs, summing to 51 s.", "Its runs, timed or not, include those on the perfect crystal, and the semilocal search for the defect's structures."]}}